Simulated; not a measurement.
{"formula": "Tl2Te3", "space_group": "Cc", "property": "relaxed structure and ground state", "method": {"name": "MS2", "program": "VASP 6.6.1", "in_general": "The crystal is relaxed with density functional theory in VASP, a plane-wave PAW code, using MS2, a meta-GGA functional, with spin. DFT starts from a learned potential's guess (PET-MAD or PET-OMat) where that lies near the starting structure, and from the starting structure too where the guess goes far. A few collinear magnetic orders are tried wherever a moment survives, and the relaxation keeps the starting symmetry unless such an order lowers it. All this is at 0 K, for perfectly ordered crystals, without zero-point energy, spin–orbit coupling, a Hubbard U or long-range dispersion forces. VASP gives the energies, forces and stresses, and our own optimiser moves the atoms and the cell, with the stress corrected for the finite cutoff. In our tests, runs on one structure settled in states up to 0.17 eV per atom apart, and volumes were up to 8% too small.", "caveats": ["Spin–orbit coupling, which is left out, may narrow or close this gap. In our tests on 202 insulators with thallium, pooled over methods from PBE and r²SCAN to hybrids and G₀W₀, it took 0.15 eV off the gap in the median, and up to 1.0."]}, "structure": {"cell": {"a": 11.839, "b": 6.681, "c": 10.157, "beta": 121.97}, "sites": [["Tl", "4a", 0, -0.003, 0], ["Tl", "4a", 0.0739, 0.4246, 0.7476], ["Te", "4a", 0.2722, 0.2361, 0.5266], ["Te", "4a", 0.2844, 0.3437, 0.1439], ["Te", "4a", 0.3229, 0.0504, 0.8064]], "relaxed_in": "MS2", "starting_structure": "a calculated one from the Materials Project", "before_relaxation": {"space_group": "Cc", "cell": {"a": 12.097, "b": 6.817, "c": 10.457, "beta": 122.33}, "sites": [["Tl", "4a", 0, 0.005, 0], ["Tl", "4a", 0.0784, 0.4161, 0.7489], ["Te", "4a", 0.2714, 0.2302, 0.5261], ["Te", "4a", 0.2907, 0.3603, 0.1401], ["Te", "4a", 0.3293, 0.0441, 0.7971]]}}, "values": {"volume_Å3_per_atom": 34.08, "density_g_per_cm3": 7.71, "formation_energy_eV_per_atom": -0.137, "band_gap_eV": 0.3, "least_direct_gap_eV": 0.65, "magnetic_order": "none"}, "notes_on_the_results": {"notes": ["Relaxed Tl₂Te₃: space group Cc, 10 atoms in the primitive cell, 34.08 Å³ per atom, 7.71 g/cm³", "Neighbours: Tl1 has 7 Te at 3.31 to 3.70 Å and 1 Tl at 3.56 Å [1 more Te at 4.19 Å]. Tl2 has 8 Te at 3.41 to 3.85 Å and 1 Tl at 3.56 Å [1 more Te at 4.21 Å]. Te1 has 3 Te (1 at 2.86, 1 at 3.02 and 1 at 3.23 Å) and 4 Tl at 3.36 to 3.69 Å. Te2 has 2 Te at 3.01 and 3.02 Å and 6 Tl at 3.31 to 3.70 Å. Te3 has 3 Te (1 at 2.86, 1 at 3.01 and 1 at 3.23 Å) and 5 Tl at 3.43 to 3.85 Å.", "DFT ends in this structure from the starting structure. From a learned potential's guess it ends instead in another form, with space group C2/c and 33.25 Å³ per atom, which is 12 meV per atom lower.", "Written out, that form is {\"group\": \"C2/c\", \"cell\": {\"a\": 10.821, \"b\": 7.339, \"c\": 9.561, \"beta\": 118.87}, \"sites\": [[\"Tl\", \"8f\", 0.2115, 0.0329, 0.3565], [\"Te\", \"4e\", 0, 0.5006, 0.25], [\"Te\", \"8f\", 0.0202, 0.2262, 0.9724]]}", "Neighbours in that form: Tl has 9 Te at 3.37 to 3.98 Å [1 more Te at 4.39 Å]. Te1 has 4 Te (2 at 2.85 and 2 at 3.42 Å, the nearest two 91° apart) and 6 Tl (2 at 3.55, 2 at 3.73 and 2 at 3.98 Å). Te2 has 3 Te (1 at 2.85 and 2 at 3.42 Å) and 6 Tl at 3.37 to 3.86 Å.", "What follows is of the first structure, and not of that form.", "Formation energy: −0.137 eV per atom, from hcp Tl (space group P6_3/mmc) and trigonal Te (space group P3_121).", "Magnetism: no moments survive from a start with parallel spins.", "Band gap (MS2): 0.30 eV, indirect, from a point near k = (0.42, 0, −0.58) to a point near k = (0, 0.45, 0). The least direct gap is 0.65 eV, at a point near k = (0.07, 0.53, 0). Spin–orbit coupling, which is left out, may narrow or close this gap. In our tests on 202 insulators with thallium, pooled over methods from PBE and r²SCAN to hybrids and G₀W₀, it took 0.15 eV off the gap in the median, and up to 1.0. Here k is in the reciprocal axes of the conventional cell."]}, "run_times": {"this_calculation": ["VASP, MS2 single point, 2 runs (10 atoms, spin-polarised, light settings): 2.5 min (12 k-points) and 3.4 min (15 k-points) on 4 vCPUs.", "The learned potential PET-OMat, finite-difference Hessian to precondition DFT's relaxation, 6 runs (10 atoms): 9 to 12 s each on 4 vCPUs, summing to 57 s.", "VASP, MS2 relaxation, 6 runs (10 atoms): from 3.3 min (63 k-points, 3 steps) to 15 min (36 k-points, 21 steps) on 16 vCPUs, summing to 38 min.", "VASP, MS2 single point with band energies (10 atoms, 60 k-points, bands at 186 k-points): 8.0 min on 16 vCPUs (Intel Xeon).", "Together these used 13 vCPU-hours."]}}